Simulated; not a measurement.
{"formula": "CeMg12", "space_group": "I4/mmm", "property": "magnetic moments under pressure", "method": {"name": "r²SCAN, from cells of slightly less and more volume with the shape and atoms relaxed, at 0 K", "program": "dft", "known_error": "In our tests of r²SCAN on three strongly magnetic metals, the net moment's fall with pressure was within 12% of the measured one in two of them, but three times too small in YFe₂, and in 29 crystals whose d ln m/d ln V was 1 or more, another meta-GGA found no magnetic order in half, and typically differed by a factor of two in the rest."}, "notes": ["The remaining notes are on the crystal's structure and ground state.", "r²SCAN leaves the 4f electron of trivalent Ce at the Fermi level, which can make an insulator a metal. A partly filled 4f shell has several states in r²SCAN, and a calculation can end in one that is up to 0.1 eV per atom above the lowest.", "r²SCAN can give a metal moments that are too large, or that the real one lacks, and can choose the wrong order."], "caution": "Some of these results are doubtful; see the notes after them.", "values": {"log_moment_slope_with_log_volume": null, "hydrostatic_bulk_modulus_GPa": null}, "structure": {"cell": {"a": 10.303, "c": 5.894}, "sites": [["Ce", "2a", 0, 0, 0], ["Mg", "8f", 0.25, 0.25, 0.25], ["Mg", "8i", 0.3524, 0, 0], ["Mg", "8j", 0.2862, 0.5, 0]], "relaxed_in": "r²SCAN", "starting_structure": "a calculated one from the Materials Project"}, "ground_state": {"method": "r²SCAN", "program": "dft", "energy_above_hull_meV_per_atom": 0, "magnetic_order": "antiferromagnetic", "kind_of_order_is_decided_in_this_method": false}, "notes_on_the_results": {"notes": ["The moments end in another state, even with no strain, so the numbers that follow may be far off, and don't count as results. With 2% less and more volume (steps of 0.02 in ln V), and the shape and atoms relaxed, in the same magnetic order, the pressure changes by +0.82 and −0.76 GPa, which is a bulk modulus of 39.7 GPa. Each 1% of volume changes a by 0.34% and c by 0.32%. The integral of the spin density's size, which is 0.11 μB per atom, changes by +4.01% when squeezed and by +6.11% when stretched, but some spins turn over, so no slope is given.", "Its elastic constants didn't settle whether the structure is mechanically stable, and these results are for it with its symmetry kept.", "The remaining notes are on the crystal's structure and ground state.", "The magnetic order is undecided, since the lowest states are too close to rank with confidence."]}, "run_times": {"this_property": ["r²SCAN relaxation in a fixed cell, 5 runs (26 atoms, 180 k-points, spin-polarised): from 4.3 min to 7.1 min (both of those: 2 steps) on 16 vCPUs (AMD EPYC), summing to 29 min.", "r²SCAN relaxation in a fixed cell, 3 runs (26 atoms, 180 k-points, spin-polarised): from 14 min (3 steps) to 19 min (2 steps) on 32 vCPUs (AMD EPYC), summing to 48 min.", "r²SCAN relaxation in a fixed cell, with its SCF unconverged, 3 runs (26 atoms, 180 k-points, spin-polarised): 5.7 to 6.4 min each on 16 vCPUs (AMD EPYC), summing to 18 min.", "Together these used 38 vCPU-hours."]}}